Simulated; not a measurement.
{"formula": "Na2CdMnBr6", "space_group": "R3", "property": "band gap", "method": {"name": "HSE06, without phonons or spin–orbit coupling", "program": "dft", "known_error": "We have no test on such magnets, and in our tests on 44 magnetic insulators of 3d metals HSE06 missed the measured gap by 0.7 eV on average."}, "notes": ["Whether the gap is direct is judged in the zone of the magnetic cell, which is twice as large as the crystal's primitive cell and folds its bands.", "Excitations within a partly filled d shell can absorb light far below this gap.", "The remaining notes are on the crystal's structure and ground state.", "r²SCAN+U+rVV10 can choose the wrong magnetic order, or give one to a crystal that really has none."], "structure": {"cell": {"a": 7.105, "c": 18.82}, "sites": [["Na", "3a", 0, 0, 0], ["Na", "3a", 0, 0, 0.4979], ["Cd", "3a", 0, 0, 0.198], ["Mn", "3a", 0, 0, 0.6967], ["Br", "9b", 0.0397, 0.3368, 0.7713], ["Br", "9b", 0.0442, 0.695, 0.2734]], "relaxed_in": "r²SCAN+U+rVV10 (U = 1.7 eV on Mn)", "starting_structure": "a calculated one from the Alexandria database"}, "values": {"band_gap_eV": 3.49, "gap_type": "direct", "least_direct_gap_eV": 3.49, "sizes_of_the_largest_moments_within_atomic_spheres_μB": {"Mn": 4.56}}, "ground_state": {"method": "r²SCAN+U+rVV10", "program": "dft", "energy_above_hull_meV_per_atom": 41, "band_gap_eV": 2.91, "magnetic_order": "antiferromagnetic"}, "run_times": {"this_property": ["HSE06 single point with band energies (20 atoms, 18 k-points, bands at 7 k-points, spin-polarised): 2.3 min on 32 vCPUs (Intel Xeon)."]}}